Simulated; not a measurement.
{"formula": "Rb3AcNp2S6", "space_group": "C2/m", "property": "effective masses", "method": {"name": "r²SCAN+rVV10 without spin–orbit coupling or phonons, as the bare bands' conductivity masses, averaged over each edge's carriers at 300 K", "program": "The DFT code and BoltzTraP2 26.3.1", "known_error": "We have no test on magnets or on f bands, whose masses depend strongly on the functional."}, "notes": ["A carrier's mass is the harmonic mean over directions.", "The distance to the next band is the least at one k-point, among the states within 0.1 eV of the edge.", "A density-of-states mass is that of one band with both spins which would hold as many carriers.", "The moments are held in their order, which a real crystal may have lost at 300 K. Another order, even of nearly the same energy, can halve or double a heavy mass.", "In reality an actinide's 5f bands are much changed by spin–orbit coupling and by correlation, which are left out, so the figures for any edge that is made of them are only a rough guide.", "Coordinates of k are in the reciprocal axes of the conventional cell.", "The remaining notes are on the crystal's structure and ground state.", "A partly filled 5f shell has several states in r²SCAN, and a calculation can end in one that is up to 0.1 eV per atom above the lowest, with another gap and another ranking of the magnetic orders.", "The ground state's moments on neptunium are the spins alone, without the orbital moments that spin–orbit coupling brings. The real moments on neptunium, and their order, may be quite different, or they may vanish.", "r²SCAN puts the filled 5f levels of neptunium too high and the empty ones too low, so the real gap may be much wider than r²SCAN's.", "With spin–orbit coupling a gap in r²SCAN+rVV10 is usually too narrow, so it needn't be nearer the real one than the gap without.", "r²SCAN+rVV10 can choose the wrong magnetic order, or give one to a crystal that really has none."], "caution": "Some of these results are doubtful; see the notes after them.", "structure": {"cell": {"a": 7.385, "b": 12.791, "c": 7.992, "beta": 107.97}, "sites": [["Rb", "2a", 0, 0, 0], ["Rb", "4g", 0, 0.3353, 0], ["Ac", "2d", 0, 0.5, 0.5], ["Np", "4h", 0, 0.1668, 0.5], ["S", "4i", 0.2198, 0, 0.6996], ["S", "8j", 0.2402, 0.3266, 0.7001]], "relaxed_in": "r²SCAN+rVV10", "starting_structure": "a calculated one from the Alexandria database"}, "values": {"electron_mass_mₑ": 0.49, "electron_masses_by_direction_mₑ": {"along b": 0.4, "at 5° from a": 0.44, "at 5° from the normal to the ab plane": 0.72}, "electron_density_of_states_mass_mₑ": 0.67, "effective_density_of_conduction_states_at_300_K_per_cm3": 1.4e+19, "conduction_bottom_at": "zone-boundary point k = (0, 1, 0)", "distance_to_the_next_conduction_band_of_its_spin_eV": 0.37, "distance_to_the_conduction_bottom_of_the_other_spin_eV": 0.31, "hole_mass_mₑ": 1.8, "hole_masses_by_direction_mₑ": {"along a": 1.3, "along b": 1.3, "normal to the ab plane": 15}, "hole_density_of_states_mass_mₑ": 2.0, "effective_density_of_valence_states_at_300_K_per_cm3": 7.1e+19, "valence_top_at": "Γ", "distance_to_the_next_valence_band_of_its_spin_eV": 0.0, "distance_to_the_valence_top_of_the_other_spin_eV": 2.12}, "ground_state": {"method": "r²SCAN+rVV10", "program": "dft", "energy_above_hull_meV_per_atom": 5, "magnetic_order": "ferromagnetic", "kind_of_order_is_decided_in_this_method": false}, "notes_on_the_results": {"notes": ["Spin–orbit coupling, which is left out, takes much of r²SCAN+rVV10's gap, so the real masses may be far from these, and even several times lighter.", "Two bands of one spin meet at the valence top, to within 5 meV.", "The gap of these bands, 0.81 eV, is well under HSE06's, 1.71, so their edges may be other states than the real ones, or have other shapes.", "The remaining notes are on the crystal's structure and ground state.", "The magnetic order is undecided, since the lowest states are too close to rank with confidence.", "The gap depends on the order: in r²SCAN+rVV10 and on the same k-points, another state, with opposed spins and no net moment, has a gap that is 0.13 eV wider."]}, "run_times": {"this_property": ["r²SCAN+rVV10 single point with band energies, 6 runs (12 atoms, 108 k-points, spin-polarised): from 65 s (bands at 53 k-points) to 5.1 min (bands at 291 k-points) on 16 vCPUs (Intel Xeon), summing to 15 min.", "BoltzTraP2, band interpolation and Boltzmann transport (12 atoms, 7 bands, 665 irreducible k-points): 36 s on 4 vCPUs (AMD EPYC).", "Together these used 4.1 vCPU-hours."]}}